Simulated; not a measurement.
{"formula": "Ca6ZrO8", "space_group": "Fm-3m", "property": "refractive index and optical absorption", "method": {"name": "r²SCAN by independent particles, moved to HSE06's gap, without excitons, local fields, phonons or spin–orbit coupling", "program": "dft", "known_error": "In our tests on 54 crystals with direct gaps over 1.2 eV, it missed the refractive index measured below the gap by 3% on average, while Abbe numbers were about a quarter too high, and absorption near the edge was often only half the measured."}, "notes": ["The remaining notes are on the crystal's structure and ground state.", "The gap in r²SCAN is typically 20 to 30% too narrow, by our tests."], "values": {"refractive_index_at_long_wavelengths": 1.81, "electronic_permittivity": 3.29, "refractive_index_at_589_nm": 1.84, "abbe_number": 43, "onset_of_direct_absorption_at_1_per_μm_eV": 6.03, "onset_above_band_gap_eV": 0.27, "onset_of_direct_absorption_at_10_per_μm_eV": 6.22, "direct_absorption_at_589_nm_per_μm": 0, "efficiency_of_an_ideal_solar_cell_0.5_μm_thick_by_direct_absorption_percent": 0.0}, "structure": {"cell": {"a": 9.542}, "sites": [["Ca", "24d", 0, 0.25, 0.25], ["Zr", "4a", 0, 0, 0], ["O", "8c", 0.25, 0.25, 0.25], ["O", "24e", 0.2214, 0, 0]], "relaxed_in": "r²SCAN", "starting_structure": "a calculated one, made by putting other elements into a structure from the Materials Project or the Crystallography Open Database and relaxing it with the learned potential PET-OMat"}, "ground_state": {"method": "r²SCAN", "program": "dft", "energy_above_hull_meV_per_atom": 16, "magnetic_order": "none"}, "notes_on_the_results": {"notes": ["Every transition is moved up by 1.13 eV, which makes the least direct gap 5.76 eV, as in HSE06. That is also its band gap.", "The transition across r²SCAN's least direct gap, at Γ, is weak: its Kane energy 2|p|²/m is 0.06 eV, as a mean over polarisations. Several states lie at each end, and the Kane energy is summed over those at one end. The first transition at that point whose mean Kane energy is 1 eV or more lies 0.31 eV higher.", "Up to 13 eV, the mean ε₂, smoothed, has peaks of 3.8 at 7.9 eV, 4.1 at 9.2 eV and 6.2 at 11.8 eV.", "The onsets share the error of HSE06's gap. In our tests on crystals other than halides to which it gave 4 to 6 eV, HSE06 missed 14 measured band gaps by 0.4 eV on average, nearly always too narrow, and 28 edges of absorption by as much, either way."]}, "run_times": {"this_property": ["HSE06 single point (15 atoms, 3×3×3 k-mesh): 12 s on 16 vCPUs (Intel Xeon).", "r²SCAN single point with independent-particle optics, 2 runs (15 atoms, 5×5×5 k-mesh): 8 s (1 k-point for the optics, 65 empty bands) and 32 s (82 empty bands) on 4 vCPUs (AMD EPYC).", "Together these used 5.9 vCPU-minutes."]}}